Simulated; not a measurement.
{"formula": "C7H3Cl2N", "space_group": "C2/m", "property": "band gap", "method": {"name": "HSE06, without phonons or spin–orbit coupling, but for the values that name the coupling", "program": "dft", "known_error": "In our tests on crystals of molecules or rare-gas atoms, HSE06's gap was 2 to 4.6 eV narrower than our G₀W₀'s and 3.8 narrower than one measured band gap, though 0.3 above one edge of absorption."}, "notes": ["Coordinates of k are in the reciprocal axes of the conventional cell."], "values": {"band_gap_eV": 4.12, "gap_type": "indirect", "valence_top_at": "zone-boundary point k = (0, 1, 0)", "conduction_bottom_at": "zone-boundary point k = (1, 0, −0.5)", "least_direct_gap_eV": 4.27, "least_direct_gap_at": "zone-boundary point k = (0, 1, 0)", "band_gap_with_spin_orbit_eV": 4.12}, "structure": {"cell": {"a": 17.845, "b": 20.435, "c": 3.731, "beta": 101.47}, "sites": [["C", "4g", 0, 0.1117, 0], ["C", "4g", 0, 0.2481, 0], ["C", "4g", 0, 0.3174, 0], ["C", "4i", 0.1771, 0, 0.5784], ["C", "4i", 0.2502, 0, 0.4851], ["C", "4i", 0.3936, 0, 0.2943], ["C", "8j", 0.0628, 0.145, 0.9236], ["C", "8j", 0.0626, 0.2127, 0.9242], ["C", "8j", 0.1412, 0.4407, 0.6564], ["C", "8j", 0.2123, 0.441, 0.561], ["H", "4g", 0, 0.0587, 0], ["H", "4i", 0.4488, 0, 0.2151], ["H", "8j", 0.1111, 0.1187, 0.8609], ["H", "8j", 0.1133, 0.3949, 0.6914], ["N", "4g", 0, 0.3741, 0], ["N", "4i", 0.1174, 0, 0.6559], ["Cl", "8j", 0.1399, 0.2553, 0.8301], ["Cl", "8j", 0.2443, 0.1318, 0.5113]], "relaxed_in": "r²SCAN+rVV10", "starting_structure": "a measured one from the Crystallography Open Database"}, "ground_state": {"method": "r²SCAN+rVV10", "program": "dft", "energy_above_hull_meV_per_atom": 321, "band_gap_eV": 3.35, "magnetic_order": "none"}, "notes_on_the_results": {"notes": ["Spin–orbit coupling doesn't change the gap in r²SCAN on this structure, and so is taken not to change HSE06's.", "The remaining notes are on the crystal's structure and ground state.", "Its volume ends 5% smaller than in the measured structure from which it began. The calculation leaves out thermal and zero-point expansion."]}, "run_times": {"this_property": ["HSE06 single point with band energies (52 atoms, 12 k-points, bands at 3 k-points): 37 s on 32 vCPUs (Intel Xeon).", "r²SCAN single point, 2 runs (52 atoms): 19 s (64 k-points) and 23 s (20 k-points) on 16 vCPUs (Intel Xeon).", "r²SCAN single point with band energies, 2 runs (52 atoms, 20 k-points): 8 s (bands at 10 k-points) and 24 s (bands at 48 k-points) on 16 vCPUs.", "r²SCAN+SOC single point with band energies (52 atoms, 20 k-points, with a search for the band edges over many further k-points): 29 s on 16 vCPUs (AMD EPYC).", "Together these used 47 vCPU-minutes.", "Of these, the runs added for a study of the band edges with spin–orbit coupling (methods run: r²SCAN, r²SCAN+SOC) used 27 vCPU-minutes.", "A calculation may also rest on runs that weren't added for it."]}}